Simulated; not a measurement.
{"series": "Exchange of hydroxide, oxide or water for HF, to give M(IV) with 1 × fluoride, at a net charge of −1", "what_changes": "the element M", "about": "These values are gathered from the members' own records, and the series may have further members that aren't given here. A pair of members is compared in the methods that have both. The methods disagree on it if two put it in opposite orders, each by more than any stated margin, and it's otherwise too close to tell if one is within that margin. Signs are counted likewise. A percentage is null where the mean size is within the margin. Agreement between methods doesn't show that they're right.", "quantities": [{"quantity": "log₁₀ K of exchange, with 12 outer waters", "methods_and_checks": ["Single points in def2-TZVPD and SMD water, with any CCSD(T) in a local approximation (DLPNO) and near its basis limit, on B3LYP-D4's structures and vibrations of the lowest forms that a learned potential proposed, at 25 °C. Any CCSD(T) has ωB97M-V's outer waters. All methods share their arrangements, which scatter by about 6 kJ/mol a solute, so small differences between members may be chance. We found too few measured constants of this sort to check it. As a rough guide, this is the check of our binding constants. Against 553 binding constants that were measured, or follow from measured constants, ωB97M-V's values with 12 outer waters were 2.5 powers of ten off on average (50% of their mean size), with a mean error of +1.8."], "members": [{"member": "Si", "note": "[SiO(OH)₃]⁻ + HF ⇌ [SiF(OH)₄]⁻.", "ωB97M-V": 3.7, "PBE0-D3(BJ)": -0.1, "r²SCAN-D4": 0.9, "CCSD(T)": 3.2}, {"member": "Ge", "note": "[Ge(OH)₅]⁻ + HF ⇌ [GeF(OH)₄]⁻ + H₂O.", "ωB97M-V": 5.8, "PBE0-D3(BJ)": 5.1, "r²SCAN-D4": 4.1, "CCSD(T)": 5.4}], "agreement": {"margin": 0.5, "all methods": {"on_each_member's_sign": {"agree": 1, "disagree": 0, "too_close_to_tell": 1}, "on_each_pair's_order": {"agree": 1, "disagree": 0}}, "PBE0-D3(BJ) against ωB97M-V": {"on_each_member's_sign": {"agree": 1, "disagree": 0, "too_close_to_tell": 1}, "on_each_pair's_order": {"agree": 1, "disagree": 0}, "mean_difference": -2.25, "mean_absolute_difference_as_percent_of_the_mean_size": 47.4, "mean_absolute_difference_in_changes_between_members_as_percent_of_their_mean_size": 147.6}, "r²SCAN-D4 against ωB97M-V": {"on_each_member's_sign": {"agree": 2, "disagree": 0}, "on_each_pair's_order": {"agree": 1, "disagree": 0}, "mean_difference": -2.25, "mean_absolute_difference_as_percent_of_the_mean_size": 47.4, "mean_absolute_difference_in_changes_between_members_as_percent_of_their_mean_size": 52.4}, "CCSD(T) against ωB97M-V": {"on_each_member's_sign": {"agree": 2, "disagree": 0}, "on_each_pair's_order": {"agree": 1, "disagree": 0}, "mean_difference": -0.45, "mean_absolute_difference_as_percent_of_the_mean_size": 9.5, "mean_absolute_difference_in_changes_between_members_as_percent_of_their_mean_size": 4.8}}}, {"quantity": "log₁₀ K of exchange, with no outer waters", "methods_and_checks": ["Single points in def2-TZVPD and SMD water, with any CCSD(T) in a local approximation (DLPNO) and near its basis limit, on B3LYP-D4's structures and vibrations of the lowest forms that a learned potential proposed, at 25 °C. Each species' form was chosen by ωB97M-V, allowing for outer waters, and so needn't be its lowest without them, or in another method. We found too few measured constants of this sort to check it. As a rough guide, this is the check of our binding constants. Against 553 binding constants that were measured, or follow from measured constants, ωB97M-V's values with no outer waters were 9.3 powers of ten off on average (185% of their mean size), with a mean error of +9.3."], "members": [{"member": "Si", "note": "[SiO(OH)₃]⁻ + HF ⇌ [SiF(OH)₄]⁻.", "ωB97M-V": 9.5, "PBE0-D3(BJ)": 8.8, "r²SCAN-D4": 10.1, "LC-ωPBE-D3(BJ)": 9.3, "CCSD(T)": 9.0}, {"member": "Ge", "note": "[Ge(OH)₅]⁻ + HF ⇌ [GeF(OH)₄]⁻ + H₂O.", "ωB97M-V": 10.2, "PBE0-D3(BJ)": 10.1, "r²SCAN-D4": 10.5, "LC-ωPBE-D3(BJ)": 10.5, "CCSD(T)": 9.8}], "agreement": {"margin": 0.5, "all methods": {"on_each_member's_sign": {"agree": 2, "disagree": 0}, "on_each_pair's_order": {"agree": 0, "disagree": 0, "too_close_to_tell": 1}}, "PBE0-D3(BJ) against ωB97M-V": {"on_each_member's_sign": {"agree": 2, "disagree": 0}, "on_each_pair's_order": {"agree": 1, "disagree": 0}, "mean_difference": -0.4, "mean_absolute_difference_as_percent_of_the_mean_size": 4.1, "mean_absolute_difference_in_changes_between_members_as_percent_of_their_mean_size": 85.7}, "r²SCAN-D4 against ωB97M-V": {"on_each_member's_sign": {"agree": 2, "disagree": 0}, "on_each_pair's_order": {"agree": 0, "disagree": 0, "too_close_to_tell": 1}, "mean_difference": 0.45, "mean_absolute_difference_as_percent_of_the_mean_size": 4.6, "mean_absolute_difference_in_changes_between_members_as_percent_of_their_mean_size": 42.9}, "LC-ωPBE-D3(BJ) against ωB97M-V": {"on_each_member's_sign": {"agree": 2, "disagree": 0}, "on_each_pair's_order": {"agree": 1, "disagree": 0}, "mean_difference": 0.05, "mean_absolute_difference_as_percent_of_the_mean_size": 2.5, "mean_absolute_difference_in_changes_between_members_as_percent_of_their_mean_size": 71.4}, "CCSD(T) against ωB97M-V": {"on_each_member's_sign": {"agree": 2, "disagree": 0}, "on_each_pair's_order": {"agree": 1, "disagree": 0}, "mean_difference": -0.45, "mean_absolute_difference_as_percent_of_the_mean_size": 4.6, "mean_absolute_difference_in_changes_between_members_as_percent_of_their_mean_size": 14.3}}}, {"quantity": "the product's shortest bond from the centre to that ligand, in Å", "methods_and_checks": ["B3LYP-D4 in C-PCM water, with no outer waters. Each species' form was chosen by ωB97M-V, allowing for outer waters, and so needn't be its lowest without them, or in another method."], "members": [{"member": "Si", "note": "In [SiF(OH)₄]⁻.", "B3LYP-D4": 1.763}, {"member": "Ge", "note": "In [GeF(OH)₄]⁻.", "B3LYP-D4": 1.864}]}]}